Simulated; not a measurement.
{"formula": "BaCa2Ga2", "space_group": "C2/m", "property": "magnetic ground state among collinear orders", "method": {"name": "r²SCAN", "program": "dft", "known_error": "On metals with no moment on V to Ni or in an f shell in our tests, it told rightly whether a magnet has a net moment or is an antiferromagnet in 4 of 7, gave moments to 7 of 18 that have no magnetic order, and made weak magnets' moments several times too large. Its competing phases and elements may have used any of our builds. Put on one zero, their energies agreed within 0.13 meV per atom in nine of ten, but about one magnetic run in fifty ended in another state."}, "notes": ["The moments are spins alone, and a site's is that within a sphere whose radius is about 0.4 of its atom's shortest bond.", "The polarisation is averaged over about 0.1 eV."], "caution": "Some of these results are doubtful; see the notes after them.", "structure": {"cell": {"a": 12.949, "b": 4.459, "c": 6.077, "beta": 101.65}, "sites": [["Ba", "2a", 0, 0, 0], ["Ca", "4i", 0.3425, 0, 0.413], ["Ga", "4i", 0.267, 0, 0.8931]], "relaxed_in": "r²SCAN", "starting_structure": "a calculated one from the Alexandria database"}, "values": {"magnetic_order": "ferromagnetic", "kind_of_order_is_decided_in_this_method": false, "net_moment_μB_per_formula_unit": 0.48, "magnetisation_T": 0.032, "site_moments_μB": {"Ca": 0.05}, "spin_polarisation_at_fermi_level_percent": 8, "list_of_orders": [{"order": "parallel spins", "energy_meV_per_magnetic_atom": 0}, {"order": "no moments", "energy_meV_per_magnetic_atom": 25}]}, "ground_state": {"method": "r²SCAN", "program": "dft", "energy_above_hull_meV_per_atom": 60}, "notes_on_the_results": {"notes": ["By their coarse meshes of k-points, the list's energies can be several meV off.", "The magnetic order is undecided, since no order with opposed spins was tried. The values are for parallel spins. DFT often gives a metal weak moments that the real one lacks, so this one's may not be real.", "This is the lowest state found from two collinear starts. The list's distances and energies, per Ca, are from rougher runs with fewer k-points, on the structure relaxed from parallel spins. With the two compared states relaxed and with the full k-points, the best other state lies 24 meV per Ca higher. Most of the moment lies outside the spheres of the atoms that count as magnetic, so these energies aren't couplings between those atoms' spins."]}}